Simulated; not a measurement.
{"fragment": "AlH(CH3)I", "formula": "AlCH4I", "face": "η₂-CuAl(001)", "about": "Part of a network of reactions for the thermal atomic layer deposition of CuAl on itself. The slab was cut from the crystal at rev-vdW-DF2's lattice (a = 12.064, b = 4.085, c = 6.914 Å), and is 11.3 Å thick, with its lowest 70% of atoms held and Al and Cu outermost. That cell is monoclinic, with β = 124.9°. In rev-vdW-DF2 it had the lowest surface energy of 43 endings of 6 low-index faces that aren't polar, each in its smallest cell, at chemical potentials midway between those of the film's equilibria with its two neighbouring solids. In rev-vdW-DF2's tests of this slab with Cl, CO and an adatom, a finer k-mesh than the energies' moved an energy of adsorption by up to 0.02 eV (1.6%), a wider cell (where the site was the same) by 0.01 eV (1.1%), and more held layers by 0.05 eV (3.6%), where the percentages are of those energies' mean size. The film is taken to be this form of the crystal, though it may grow in another, or be amorphous.", "method": "Plane-wave PAW DFT. rev-vdW-DF2 made the structures and vibrations, from starts that learned potentials proposed, and r²SCAN+rVV10, optB88-vdW and RPBE are single points on those structures. optB88-vdW is close kin to rev-vdW-DF2, so their agreement shows little, and RPBE has no dispersion, so it binds large fragments too weakly. A star marks what is adsorbed. Each fragment is alone in its cell on a clean face, where a film that grows is crowded and rough. Energies are electronic, with no zero-point energy unless they say so. The slab is Al60Cu55, with its lowest 80 atoms held, in a cell of 1.23 nm² by 30 Å, with a dipole correction. Its k-mesh is 2×2 shifted for structures and 3×3 shifted for energies, which are extrapolated from a Gaussian smearing of 0.2 eV. Each energy had a search for lower electronic states. rev-vdW-DF2's also tested for a magnet, and the other methods have spin only where it found one. Free molecules and solids were relaxed in rev-vdW-DF2 too, in cells and meshes of their own, and each method has one cutoff for them and the slab. Atoms count as bonded within 1.22 times the sum of their covalent radii plus 0.1 Å, and hollows of different stacking aren't told apart. Wavenumbers are with the slab held still, so by the reduced mass the stretch of a bond to one of its atoms is too low, by up to about half where that atom is much the lighter.", "search": "The learned potential PET-MAD relaxed 112 starts, which were made by docking it at random sites. It then tried 64 changes to the lowest. Another learned potential relaxed 144 more starts. DFT relaxed 5 of the proposed structures.", "known_errors": ["Against 9 binding energies of H, O and small molecules on Ru, Rh and Ir, derived from measurements, the mean absolute error was 0.33 eV (29% of the mean size) in rev-vdW-DF2, 0.49 (43%) in r²SCAN+rVV10, 0.33 (29%) in optB88-vdW and 0.29 (25%) in RPBE. In rev-vdW-DF2, all of them were too strong. RPBE's error is mostly that of NH₃ and two alkanes, which it binds too weakly or not at all. In rev-vdW-DF2, 7 differences between them of over 0.2 eV (0.61 on average) were 25% off, and 100% had the right sign. So rev-vdW-DF2 missed our pass mark (0.2 eV and 25%, with differences under 50% off and 85% right in sign). Trends between faces are barely tested. No measured case had a halogen, a precursor or a large ligand, or was on Mo or a compound.", "In all 26 whole reactions that were checked against tabulated enthalpies (of metal halides, carbonyls and RuO₄), all four methods put the way from the gaseous precursor to the film too far uphill, by a mean 1.6 to 1.9 eV a molecule (47% to 57% of the mean size). Their spread doesn't show this error, and how it's shared among the steps is unknown.", "A random 75 early fragments were searched again, about three times as hard and from another seed. In rev-vdW-DF2 that found a state over 0.1 eV lower (3% of a mean formation energy) in 6 of them, by at most 0.8 eV. The larger ones among them had had about 50 to 65 starts on PET-MAD, where later ones have 112."], "first_starts_that_became_something_else_on_PET-MAD": {"AlH(CH3)* + I*": 4, "Al(CH3)I* + H*": 1}, "adsorption_energy_eV": {"reaction": "AlH(CH3)I(g) → AlH(CH3)I*", "rev-vdW-DF2": -2.19, "r²SCAN+rVV10": -2.35, "optB88-vdW": -2.24, "RPBE": -1.44, "range": "0.91 eV, 44% of their mean size (0.16 eV without RPBE)", "signs": "agree"}, "formation_energy_eV": {"reaction": "Al(solid) + CH4(g) + HI(g) → AlH(CH3)I* + 0.5 H2(g)", "rev-vdW-DF2": -2.09, "r²SCAN+rVV10": -2.18, "optB88-vdW": -2.34, "RPBE": -1.34, "range": "1.00 eV, 50% of their mean size (0.25 eV without RPBE)", "signs": "agree"}, "desorption": {"about": "Whole, by detailed balance with an ideal gas, assuming that every collision sticks with no barrier, on 15 sites a nm². It may react sooner. The adsorbate's atoms vibrate harmonically on a rigid slab, with imaginary modes and those under 50 cm⁻¹ raised to that, which understates the entropy of what is loosely bound.", "°C": [200, 300, 400], "rev-vdW-DF2_zero_point_change_on_adsorbing_eV": 0.04, "free_energy_of_adsorption_at_10_Pa_eV": {"rev-vdW-DF2": [-0.81, -0.53, -0.26], "r²SCAN+rVV10": [-0.97, -0.69, -0.42], "optB88-vdW": [-0.86, -0.59, -0.31], "RPBE": [-0.06, 0.22, 0.49]}, "log10_rate_constant_per_s": {"rev-vdW-DF2": [-4.8, -0.9, 1.8], "r²SCAN+rVV10": [-6.5, -2.3, 0.6], "optB88-vdW": [-5.4, -1.4, 1.4], "RPBE": [3.2, 5.7, 7.4], "range": [9.7, 8.0, 6.8], "range_without_RPBE": [1.7, 1.4, 1.2]}}, "in_rev-vdW-DF2": {"bonded": "Al to 1 Al and 1 Cu; H to 1 Al; I to 1 Al", "bonds_to_the_slab_Å": {"Al1–Cu(s)": [2.38], "Al1–Al(s)": [2.73], "H6–Al(s)": [1.75], "I7–Al(s)": [2.81]}, "own_bonds_Å": {"Al1–C2": 1.96, "C2–H3": 1.1, "C2–H4": 1.1, "C2–H5": 1.1, "Al1–H6": 1.78, "Al1–I7": 2.74}, "bader_charge_e": -0.32, "bader_charges_e": {"Al1": 1.97, "C2": -0.71, "H3": -0.0, "H4": 0.0, "H5": 0.01, "H6": -0.84, "I7": -0.75}, "work_function_eV": {"clean": 4.09, "with_it": 4.24}, "d_band_centre_of_the_bonded_atoms_when_clean_eV": -3.45, "largest_move_of_a_slab_atom_Å": 0.33, "wavenumbers_cm-1": "29 44 71 81 102 116 164 195 247 577 624 644 659 1161 1173 1289 1397 1398 2934 3009 3016", "poses_and_their_eV_above_it_on_the_structures_mesh": [["Al to 1 Al and 1 Cu; H to 1 Al; I to 1 Al", 0.0], ["Al to 1 Al and 1 Cu; H to 1 Al; I to 1 Al", 0.03], ["Al to 3 Al and 2 Cu; H to 1 Al; I to 1 Al", 0.22]], "structure_Å": "Al1 0.00 0.00 2.16; C2 0.89 0.52 3.84; H3 1.98 0.54 3.70; H4 0.56 1.52 4.15; H5 0.66 -0.19 4.65; H6 0.50 -1.67 1.79; I7 -2.65 -0.43 2.73; Al(s) 0.91 -1.52 0.09; Cu(s) -0.06 0.83 -0.07; Al(s) -2.54 0.54 0.09"}, "run_times": ["a search for a fragment's poses with the learned potential PET-MAD (122 atoms): 690 s on 16 vCPUs (AMD EPYC).", "relaxations with a learned potential, and not DFT (122 atoms): 25 s on one shared H100.", "rev-vdW-DF2 relaxation of a slab, 6 runs (115 to 122 atoms): 109 to 613 s each on 16 vCPUs (AMD EPYC, Intel Xeon).", "rev-vdW-DF2 single point on a slab, with a search for lower electronic states, 3 runs (115 to 122 atoms): 36 to 521 s each on 16 vCPUs (AMD EPYC).", "r²SCAN+rVV10 single point on a slab, with a search for lower electronic states, 2 runs (115 to 122 atoms): 228 to 236 s each on 16 vCPUs (AMD EPYC).", "optB88-vdW single point on a slab, with a search for lower electronic states, 2 runs (115 to 122 atoms): 104 to 135 s each on 16 vCPUs (AMD EPYC, Intel Xeon).", "RPBE single point on a slab, with a search for lower electronic states, 2 runs (115 to 122 atoms): 65 to 85 s each on 16 vCPUs (AMD EPYC).", "rev-vdW-DF2 force constants of an adsorbate by finite differences in the DFT code, 2 runs (122 atoms): 459 to 767 s each on 16 vCPUs (AMD EPYC, Intel Xeon)."]}